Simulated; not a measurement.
{"formula": "Ba2EuI6", "space_group": "P-62m", "property": "band gap", "method": {"name": "HSE06, without phonons or spin–orbit coupling, but for the values that name the coupling", "program": "our DFT code", "known_error": "In our tests on three rock-salt chalcogenides of divalent europium, HSE06's gap was 1 to 1.5 eV narrower than the measured one, and we have no test on its other compounds."}, "notes": ["The least direct gap is taken within one spin.", "With divalent europium this gap depends on the code: VASP's is usually about 0.3 eV narrower than our DFT code's.", "That is with the moments along c, and is only an estimate, since a magnet's band edges may be other states in the two methods.", "The remaining notes are on the crystal's structure and ground state.", "r²SCAN can make the volume of a compound of divalent Eu 5% too small.", "r²SCAN puts europium's filled 4f states too high, so the real gap may be much wider than r²SCAN's.", "r²SCAN+rVV10 can choose the wrong magnetic order, or give one to a crystal that really has none."], "caution": "The crystal's structure or ground state is in some doubt; see the notes after the results.", "values": {"band_gap_eV": 2.79, "gap_type": "indirect", "valence_top_at": "M", "conduction_bottom_at": "Γ", "least_direct_gap_eV": 2.84, "least_direct_gap_at": "Γ", "band_gap_with_spin_orbit_eV": 2.5}, "structure": {"cell": {"a": 9.116, "c": 4.914}, "sites": [["Ba", "2c", "1/3", "2/3", 0], ["Eu", "1b", 0, 0, 0.5], ["I", "3f", 0.2491, 0, 0], ["I", "3g", 0.5947, 0, 0.5]], "relaxed_in": "r²SCAN+rVV10", "starting_structure": "a calculated one from the Alexandria database"}, "ground_state": {"method": "r²SCAN+rVV10", "program": "our DFT code", "energy_above_hull_meV_per_atom": 0, "band_gap_eV": 0.78, "band_gap_with_spin_orbit_eV": 0.49, "magnetic_order": "ferromagnetic", "kind_of_order_is_decided_in_this_method": false}, "notes_on_the_results": {"notes": ["Both edges belong to the majority spin.", "The gap with spin–orbit coupling is HSE06's, less the 0.29 eV that the coupling takes from the gap in r²SCAN+rVV10 on this structure.", "The remaining notes are on the crystal's structure and ground state.", "Learned potentials relaxed some other structures of this formula and put them higher, and DFT didn't calculate them, so one may still be lower.", "The magnetic order is undecided, since the lowest states are too close to rank with confidence."]}, "run_times": {"this_property": ["Our DFT code, HSE06 single point with band energies (9 atoms, 45 k-points, bands at 4 k-points, spin-polarised): 1.7 min on 16 vCPUs (Intel Xeon)."]}}